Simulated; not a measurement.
{"formula": "BaHfN2", "space_group": "P4/nmm", "property": "band gap under pressure", "method": {"name": "r²SCAN, from cells of slightly less and more volume with the shape and atoms relaxed, at 0 K", "program": "dft", "known_error": "In our tests of r²SCAN on nine mostly stiff crystals without moments, the gap's dE/d ln V was on average 1.0 eV from the measured one and its dE/dP 7 meV per GPa, though a soft crystal's error per GPa can be many times that."}, "notes": ["The slopes leave out spin–orbit coupling, which can change them.", "The remaining notes are on the crystal's structure and ground state.", "The gap in r²SCAN is typically 20 to 30% too narrow, by our tests."], "structure": {"origin_choice": 2, "cell": {"a": 4.132, "c": 8.394}, "sites": [["Ba", "2c", 0.25, 0.25, 0.3486], ["Hf", "2c", 0.25, 0.25, 0.9145], ["N", "2a", 0.75, 0.25, 0], ["N", "2c", 0.25, 0.25, 0.679]], "relaxed_in": "r²SCAN", "starting_structure": "a calculated one from the Materials Project"}, "values": {"gap_slope_with_pressure_meV_per_GPa": -20.8, "gap_slope_with_log_volume_eV": 2.27, "least_direct_gap_slope_with_log_volume_eV": 1.92, "hydrostatic_bulk_modulus_GPa": 109}, "ground_state": {"method": "r²SCAN", "program": "dft", "energy_above_hull_meV_per_atom": 0, "band_gap_eV": 1.67, "band_gap_with_spin_orbit_eV": 1.6, "magnetic_order": "none"}, "notes_on_the_results": {"notes": ["With 2% less and more volume (steps of 0.02 in ln V), and the shape and atoms relaxed, the pressure changes by +2.29 and −2.08 GPa, which is a bulk modulus of 109 GPa. Each 1% of volume changes a by 0.22% and c by 0.55%.", "The r²SCAN gap changes by −48 meV when squeezed and by +43 meV when stretched, so dE/d ln V is 2.27 eV and dE/dP is −20.8 meV per GPa.", "The least direct gap changes by −40 meV when squeezed and by +36 meV when stretched, so its dE/d ln V is 1.92 eV and its dE/dP is −17.5 meV per GPa."]}, "run_times": {"this_property": ["r²SCAN relaxation in a fixed cell, 5 runs (8 atoms, 294 k-points): from 13 s (3 steps) to 27 s (7 steps) on 4 vCPUs (AMD EPYC), summing to 1.8 min.", "r²SCAN single point with band energies, 3 runs (8 atoms, 64 k-points, bands at 24 k-points): 3 s each on 4 vCPUs (AMD EPYC), summing to 9 s.", "Together these used 7.7 vCPU-minutes."]}}